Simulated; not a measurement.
{"formula": "La4Pt", "space_group": "I4/m", "property": "plasma frequency and Fermi velocity", "method": {"name": "r²SCAN", "program": "The DFT code and BoltzTraP2 26.3.1", "known_error": "In our tests on 28 metals, its plasma frequencies missed the measured ones by 13% in the median and were mostly too high, most of all in the magnets Fe and FeSn, at 1.7 and 2.6 times the measured."}, "notes": ["BoltzTraP2 interpolated the bands from 1037 irreducible k-points. The sums over the Fermi surface are at 300 K, without spin–orbit coupling. The plasma frequency is Drude's, unscreened. All electrons are taken to have one mean free path λ, which isn't calculated. Correlations that make electrons heavier are left out.", "These are the figures of the magnetic order that is given, and can change much with that order."], "caution": "The crystal's structure or ground state is in some doubt; see the notes after the results.", "values": {"plasma_frequency_eV": 2.73, "rms_fermi_velocity_1e5_m_per_s": 3.53, "resistivity_times_mean_free_path_1e-16_ohm_m2": 24.4, "lowest_plasma_frequency_eV": 2.65, "highest_plasma_frequency_eV": 2.87, "resistivity_times_mean_free_path_along_best_axis_1e-16_ohm_m2": 21.9, "resistivity_times_mean_free_path_along_worst_axis_1e-16_ohm_m2": 25.9}, "structure": {"cell": {"a": 9.36, "c": 3.804}, "sites": [["La", "8h", 0.245, 0.4272, 0], ["Pt", "2a", 0, 0, 0]], "relaxed_in": "r²SCAN", "starting_structure": "a calculated one from the Alexandria database"}, "ground_state": {"method": "r²SCAN", "program": "dft", "energy_above_hull_meV_per_atom": 77, "magnetic_order": "antiferromagnetic"}, "notes_on_the_results": {"notes": ["The plasma frequency is 2.65 eV in the ab plane and 2.87 along c, with a root mean square of 2.73. On their own k-mesh, these sums have 0.76 states per eV and atom at the Fermi level.", "The resistivity times λ is 25.9 × 10⁻¹⁶ Ω m² in the ab plane and 21.9 along c, with a harmonic mean of 24.4.", "The remaining notes are on the crystal's structure and ground state.", "DFT often gives a metal weak moments that the real one lacks, so this one's may not be real."]}, "run_times": {"this_property": ["r²SCAN single point with band energies, 5 runs (5 atoms, 648 k-points, spin-polarised): from 25 s (bands at 182 k-points) to 39 s (bands at 1,037 k-points) on 16 vCPUs (AMD EPYC), summing to 2.8 min.", "BoltzTraP2, band interpolation and Boltzmann transport, 3 runs (5 atoms, 10 bands): from 3 s (182 irreducible k-points) to 6 s (1,037 irreducible k-points) on 4 vCPUs (Intel Xeon), summing to 12 s.", "Together these used 46 vCPU-minutes."]}}